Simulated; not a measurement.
{"formula": "Ag2GeTe2S", "space_group": "Cmc2_1", "property": "dielectric response", "method": {"name": "r²SCAN perturbation theory for the field, and r²SCAN+rVV10 finite displacements for the vibrations, at 0 K", "program": "dft"}, "notes": ["The indices and the reflectance, at normal incidence, hold well below the gap and above the vibrations, and the polarisability is by Clausius and Mossotti's relation. A single permittivity is a mean over directions, and the single index and the reflectance follow from the mean electronic permittivity. The principal indices are listed lowest first, and the birefringence is their spread.", "Tensors have x along a and y in the plane of a and b, and a Born tensor is that of the atom at its site's listed position, with a row for each direction of the field.", "The listed frequencies are harmonic, at Γ and transverse, with each degenerate set given once. Stability away from Γ wasn't calculated.", "The static permittivity is for a cell that keeps its shape, so it leaves out any part from a piezoelectric strain.", "The values leave out spin–orbit coupling.", "The remaining notes are on the crystal's structure and ground state.", "r²SCAN+rVV10 puts Cu's and Ag's filled d levels too high, so such a compound's gap is typically 0.6 to 1.1 eV too narrow, and can close."], "caution": "Some of these results are doubtful; see the notes after them.", "values": {"static_permittivity": 15.4, "electronic_permittivity": 12.0, "ionic_permittivity": 3.42, "refractive_index": 3.46, "principal_refractive_indices": [3.312, 3.477, 3.58], "birefringence": 0.268, "reflectance_below_the_gap": 0.304, "electronic_polarisability_Å3_per_formula_unit": 30.8, "static_permittivity_tensor": [[14.9, 0, 0], [0, 13.9, 0], [0, 0, 17.3]], "electronic_permittivity_tensor": [[12.1, 0, 0], [0, 11.0, 0], [0, 0, 12.8]], "born_charges_e": [{"site": "Ag", "mean": 1.09, "tensor": [[1.24, 0.05, -0.01], [0.21, 0.99, 0.03], [-0.26, 0.26, 1.02]]}, {"site": "Ge", "mean": 3.09, "tensor": [[2.94, 0, 0], [0, 2.82, 0.68], [0, -0.64, 3.52]]}, {"site": "Te", "mean": -1.36, "tensor": [[-2.11, 0.15, 0.17], [0.41, -1.05, -0.15], [0.15, 0.03, -0.93]]}, {"site": "S", "mean": -2.54, "tensor": [[-1.2, 0, 0], [0, -2.72, -1.96], [0, -1.76, -3.71]]}], "infrared_active_frequencies_cm-1": [26, 32, 36, 40, 57, 58, 75, 88, 102, 118, 122, 127, 128, 135, 137, 140, 161, 188, 200, 209, 244, 248, 252, 298, 321], "permittivity_that_each_adds": [0.07, 0.01, 0.18, 0.04, 0.02, 0.05, 0.42, 0.0, 0.02, 0.06, 0.02, 0.19, 0.28, 0.14, 0.0, 0.01, 0.01, 0.05, 0.0, 0.12, 0.16, 0.29, 0.71, 0.24, 0.34], "other_optical_frequencies_cm-1": [21, 37, 57, 84, 119, 132, 209, 250], "highest_polar_longitudinal_frequency_cm-1": 337}, "structure": {"cell": {"a": 13.102, "b": 7.352, "c": 6.824}, "sites": [["Ag", "8b", 0.1386, 0.1679, 0], ["Ge", "4a", 0, 0.355, 0.4977], ["Te", "8b", 0.1633, 0.1932, 0.3988], ["S", "4a", 0, 0.3616, 0.8517]], "relaxed_in": "r²SCAN+rVV10", "starting_structure": "a calculated one from the Alexandria database"}, "ground_state": {"method": "r²SCAN+rVV10", "program": "dft", "energy_above_hull_meV_per_atom": 59, "magnetic_order": "none"}, "notes_on_the_results": {"notes": ["The least direct gap is only 0.47 eV in r²SCAN, whose gaps are usually too narrow, so the electronic permittivity and the figures that follow from it may be too large. In our tests r²SCAN's ε∞ was 7% above measurement in GaAs, but 29% in Cu₂O, whose band edge has d states.", "Of the 3.42 that the ions add to the mean permittivity, 0.71 comes from the vibration at 252 cm⁻¹ (kinetic energy 76% S and 21% Ge), 0.42 from that at 75 cm⁻¹ (85% Ag and 11% Te) and 0.34 from that at 321 cm⁻¹ (72% S and 27% Ge). The lowest vibration that adds 0.1 or more is at 36 cm⁻¹ (73% Ag and 15% Te), and adds 0.18. The polar vibrations' mean frequency, weighted by what each adds and taken over inverse squares, is 101 cm⁻¹. That leaves out those under 36 cm⁻¹, which together add only 0.08.", "The lowest optical vibration's kinetic energy is 67% Ag and 29% Te, and the highest one's 72% S and 27% Ge.", "With so narrow a gap the electronic permittivity can be far off."], "on_the_method": {"known_error": "In our tests against measurements, in r²SCAN, electronic permittivities over 5, in transition metals' compounds, were typically 16% too high (12 crystals), and static ones under 20 in those compounds were 13% off (10, mostly measured at room temperature)."}}, "run_times": {"this_property": ["r²SCAN+rVV10 finite-difference Γ-point phonons with their ground state (12 atoms, 120 k-points): 3.7 min on 16 vCPUs (AMD EPYC).", "r²SCAN DFPT permittivity and Born charges with their ground state (12 atoms, 120 k-points, further k-points of its own for the field's response): 9.4 min on 4 vCPUs (Intel Xeon 6975P-C).", "Together these used 97 vCPU-minutes."]}}